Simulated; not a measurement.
{"formula": "Rb2KHg2Cl7", "space_group": "I4/mmm", "property": "orbital make-up of the electronic states", "method": {"name": "r²SCAN+rVV10, with Löwdin's projections of the states", "program": "our DFT code", "known_error": "In our tests on 61 crystals, our DFT code and VASP agreed within 0.05 eV on a centre and 1 point on a share nine times in ten, but another choice of orbitals often changes a share by 10 to 60% of itself, and typically moves a centre by 0.1 eV, or by 0.3 for an early metal's d and 0.7 for a metal's p."}, "notes": ["Our DFT code projects the states on free atoms' orbitals, made orthogonal by Löwdin's method, and our own script averages over energy, so counts and shares are approximate.", "A shell's centre is the mean energy of the middle 80% of its filled states, over all its element's atoms, and its marks are the means around their 10% and 90% points. Its count includes its share of the bonds, so a formally empty shell has one too.", "Energies are from the valence-band top, and states are counted down to −17 eV. A shell may have gaps between its marks, so its centre is a mean and needn't be a level. Weight in a distant band can pull a mark far out, and the centre too.", "The shares of the highest filled and the lowest empty state are means over any states that are degenerate with them. Those within 0.3 eV can differ, since a flatter band nearby can outweigh that state.", "These states are calculated without spin–orbit coupling, which would split Hg 5d and Rb 4p."], "caution": "Some of these results are doubtful; see the notes after them.", "structure": {"cell": {"a": 5.263, "c": 26.087}, "sites": [["Rb", "4e", 0, 0, 0.1766], ["K", "2a", 0, 0, 0], ["Hg", "4e", 0, 0, 0.3984], ["Cl", "2b", 0, 0, 0.5], ["Cl", "4e", 0, 0, 0.3], ["Cl", "8g", 0, 0.5, 0.0931]], "relaxed_in": "r²SCAN+rVV10", "starting_structure": "a calculated one from the Alexandria database"}, "values": {"filled_shells": {"Rb 4p": {"electrons_per_atom": 6.0, "centre_eV": -9.61, "lower_mark_eV": -9.6, "upper_mark_eV": -9.6}, "K 3p": {"electrons_per_atom": 6.0, "centre_eV": -12.54, "lower_mark_eV": -12.6, "upper_mark_eV": -12.5}, "Hg 5d": {"electrons_per_atom": 10.0, "centre_eV": -5.73, "lower_mark_eV": -6.4, "upper_mark_eV": -3.7}, "Cl 3p": {"electrons_per_atom": 5.7, "centre_eV": -1.92, "lower_mark_eV": -4.3, "upper_mark_eV": -1.0}}, "shares_within_0.3_eV_of_the_valence_band_top_percent": {"Cl 3p": 80, "Hg 5d": 19, "the rest": 1}, "shares_within_0.3_eV_of_the_conduction_band_bottom_percent": {"Cl 3p": 24, "Hg 5d": 1, "the rest": 76}, "shares_of_the_highest_filled_state_percent": {"Cl 3p": 79, "Hg 5d": 21}, "shares_of_the_lowest_empty_state_percent": {"Cl 3p": 21, "Hg 5d": 1, "the rest": 78}}, "ground_state": {"method": "r²SCAN+rVV10", "program": "our DFT code", "energy_above_hull_meV_per_atom": 47, "magnetic_order": "none"}, "notes_on_the_results": {"notes": ["The highest energy at which Rb 4p holds most of the states is −9.55 eV, and the next band begins 2.90 eV above that. The highest energy at which K 3p holds most of the states is −12.50 eV, and the next band begins 2.85 eV above that.", "The rest of the states lies in shells that aren't named, such as most elements' outer s, or in no orbital, as between the atoms. At the conduction-band bottom it is so large that the named shells are a poor description. Most metals' empty p shells aren't projected on, so their neighbours' counts and shares take in part of that weight.", "The remaining notes are on the crystal's structure and ground state.", "At its size, the gap in r²SCAN+rVV10 is typically 20 to 40% too narrow, by our tests, and can be under half the real one."]}, "run_times": {"this_property": ["Our DFT code, r²SCAN+rVV10 single point with density of states (12 atoms, 6×6×6 k-mesh, 11×11×11 k-mesh for the density of states): 45 s on 16 vCPUs (Intel Xeon)."]}}